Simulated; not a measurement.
{"formula": "RbLaMo2O8", "space_group": "P4/nnc", "property": "dielectric response", "method": {"name": "r²SCAN perturbation theory, at 0 K", "program": "our DFT code", "known_error": "In our tests against measurements, in r²SCAN, electronic permittivities under 5, in transition metals' compounds, were typically 10% off (4 crystals), and static ones under 20 were 4% off (85, mostly measured at room temperature)."}, "notes": ["The indices and the reflectance, at normal incidence, hold well below the gap and above the vibrations, and the polarisability is by Clausius and Mossotti's relation. A single permittivity is a mean over directions, and the single index and the reflectance follow from the mean electronic permittivity. The principal indices are listed lowest first, and the birefringence is their spread.", "Tensors have x along a and y in the plane of a and b, and a Born tensor is that of the atom at its site's listed position, with a row for each direction of the field.", "The listed frequencies are harmonic, at Γ and transverse, with each degenerate set given once. Stability away from Γ wasn't calculated.", "The remaining notes are on the crystal's structure and ground state.", "In a wide-gap oxide of Ti, V, Nb, Ta, Mo or W, the gap in r²SCAN is typically 0 to 15% below the measured edge of absorption, by our tests."], "structure": {"origin_choice": 2, "cell": {"a": 6.376, "c": 9.695}, "sites": [["Rb", "2a", 0.25, 0.25, 0.25], ["La", "2b", 0.25, 0.25, 0.75], ["Mo", "4d", 0.25, 0.75, 0], ["O", "16k", 0.0597, 0.6346, 0.1091]], "relaxed_in": "r²SCAN", "starting_structure": "a calculated one from the Materials Project"}, "values": {"static_permittivity": 9.93, "electronic_permittivity": 3.46, "ionic_permittivity": 6.47, "refractive_index": 1.86, "principal_refractive_indices": [1.858, 1.858, 1.867], "birefringence": 0.01, "reflectance_below_the_gap": 0.091, "electronic_polarisability_Å3_per_formula_unit": 21.2, "static_permittivity_tensor": [[9.41, 0, 0], [0, 9.41, 0], [0, 0, 11.0]], "electronic_permittivity_tensor": [[3.45, 0, 0], [0, 3.45, 0], [0, 0, 3.49]], "born_charges_e": [{"site": "Rb", "mean": 1.29, "tensor": [[1.31, 0, 0], [0, 1.31, 0], [0, 0, 1.25]]}, {"site": "La", "mean": 5.07, "tensor": [[4.99, 0, 0], [0, 4.99, 0], [0, 0, 5.23]]}, {"site": "Mo", "mean": 4.21, "tensor": [[4.22, 0.31, 0], [-0.31, 4.22, 0], [0, 0, 4.2]]}, {"site": "O", "mean": -1.85, "tensor": [[-2.47, -0.49, 1.35], [-0.53, -1.21, 0.45], [1.36, 0.48, -1.86]]}], "infrared_active_frequencies_cm-1": [67, 82, 85, 134, 142, 145, 170, 278, 324, 336, 350, 790, 805, 807], "permittivity_that_each_adds": [0.42, 0.62, 0.08, 0.08, 1.6, 1.84, 0.3, 0.11, 0.32, 0.07, 0.0, 0.41, 0.36, 0.26], "other_optical_frequencies_cm-1": [58, 73, 80, 118, 125, 131, 134, 139, 143, 181, 185, 189, 202, 203, 251, 294, 301, 306, 315, 329, 332, 343, 363, 370, 372, 391, 392, 793, 797, 813, 835, 914, 914, 917, 922, 937], "highest_polar_longitudinal_frequency_cm-1": 927}, "ground_state": {"method": "r²SCAN", "program": "our DFT code", "energy_above_hull_meV_per_atom": 0, "magnetic_order": "none"}, "notes_on_the_results": {"notes": ["Of the 6.47 that the ions add to the mean permittivity, 1.84 comes from the vibration at 145 cm⁻¹ (kinetic energy 53% La, 32% O and 15% Mo), 1.60 from that at 142 cm⁻¹ (68% La, 18% Mo and 14% O) and 0.62 from that at 82 cm⁻¹ (39% Rb, 34% O and 26% Mo). The lowest vibration that adds 0.1 or more is at 67 cm⁻¹ (84% Rb), and adds 0.42. The polar vibrations' mean frequency, weighted by what each adds and taken over inverse squares, is 130 cm⁻¹.", "The lowest optical vibration's kinetic energy is 92% Rb, and the highest one's 81% O and 19% Mo.", "The structure's symmetry forbids piezoelectricity.", "The remaining notes are on the crystal's structure and ground state.", "An estimate puts this formula's other structure higher. It rests on a stored DFT result in VASP's r²SCAN, shifted by a fit to the scale of our DFT code's r²SCAN. Only the shift depends on a structure that a learned potential relaxed."]}, "run_times": {"this_property": ["Our DFT code, r²SCAN DFPT Γ-point phonons, permittivity and Born charges with their ground state (24 atoms, 36 k-points, further k-points of its own for the field's response): 68 s on 16 vCPUs (Intel Xeon)."]}}